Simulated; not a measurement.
{"formula": "(H5O2)2(SO4)", "space_group": "P-42_1c", "property": "effective masses", "method": {"name": "r²SCAN+rVV10 without spin–orbit coupling or phonons, as the bare bands' conductivity masses, averaged over each edge's carriers at 300 K", "program": "The DFT code and BoltzTraP2 26.3.1"}, "notes": ["A carrier's mass is the harmonic mean over directions.", "The distance to the next band is the least at one k-point, among the states within 0.1 eV of the edge.", "Values are capped at 50 mₑ. A heavier mass is only rough, and the interpolation's noise can make it far too light.", "The remaining notes are on the crystal's structure and ground state.", "In a crystal of molecules, the gap in r²SCAN+rVV10 was typically 35 to 45% narrower than by G₀W₀ in our tests."], "caution": "Some of these results are doubtful; see the notes after them.", "values": {"electron_mass_mₑ": 0.54, "electron_masses_by_direction_mₑ": {"in the ab plane": 0.53, "along c": 0.57}, "electron_density_of_states_mass_mₑ": 0.54, "effective_density_of_conduction_states_at_300_K_per_cm3": 9.8e+18, "conduction_bottom_at": "Γ", "distance_to_the_next_conduction_band_eV": 2.47, "hole_mass_mₑ": 35, "hole_masses_by_direction_mₑ": {"in the ab plane": 26, "along c": "over 50"}, "hole_density_of_states_mass_mₑ": 38, "effective_density_of_valence_states_at_300_K_per_cm3": 5.8e+21, "valence_top_at": "R", "distance_to_the_next_valence_band_eV": 0.0}, "structure": {"cell": {"a": 7.388, "c": 6.152}, "sites": [["H", "4d", 0, 0.5, 0.0713], ["H", "8e", 0.0015, 0.7327, 0.6728], ["H", "8e", 0.1497, 0.6897, 0.095], ["S", "2a", 0, 0, 0], ["O", "8e", 0.0578, 0.6522, 0.563], ["O", "8e", 0.0909, 0.1382, 0.8638]], "relaxed_in": "r²SCAN+rVV10", "starting_structure": "a measured one, of the deuterated compound, from the Crystallography Open Database"}, "ground_state": {"method": "r²SCAN+rVV10", "program": "dft", "energy_above_hull_meV_per_atom": 0, "magnetic_order": "none"}, "notes_on_the_results": {"notes": ["Holes, whose edge lies at R: 26.0 mₑ in the ab plane and 100 along c, with a harmonic mean of 34.7. Their density-of-states mass, with all bands and valleys, is 37.5 mₑ. Two bands meet at the edge, to within 5 meV.", "The remaining notes are on the crystal's structure and ground state.", "Its volume ends 6% smaller than in the measured structure from which it began. The calculation leaves out thermal and zero-point expansion."], "on_the_method": {"known_error": "We have no test on crystals of molecules or on bands as narrow as its holes', whose masses depend strongly on the functional, and whose real carriers often hop as small polarons."}}, "run_times": {"this_property": ["r²SCAN+rVV10 single point with band energies, 5 runs (38 atoms, 36 k-points): from 9 s (bands at 27 k-points) to 35 s (bands at 320 k-points) on 16 vCPUs (AMD EPYC), summing to 2.0 min.", "r²SCAN+rVV10 single point with band energies (38 atoms, 36 k-points, bands at 1 k-point): 14 s on 4 vCPUs (AMD EPYC).", "BoltzTraP2, band interpolation and Boltzmann transport (38 atoms, 7 bands, 152 irreducible k-points): 5 s on 4 vCPUs (AMD EPYC).", "Together these used 34 vCPU-minutes."]}}